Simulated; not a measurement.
{"formula": "CsKPb2Cl6", "space_group": "R3", "property": "effective masses", "method": {"name": "r²SCAN+rVV10 without spin–orbit coupling or phonons, as the bare bands' conductivity masses, averaged over each edge's carriers at 300 K", "program": "The DFT code and BoltzTraP2 26.3.1", "known_error": "Without spin–orbit coupling, masses in compounds of Tl, Pb, Bi, Po or At can be far off, and in our tests on two lead chalcogenides were about four times the measured ones or more."}, "notes": ["A carrier's mass is the harmonic mean over directions.", "The distance to the next band is the least at one k-point, among the states within 0.1 eV of the edge.", "Spin–orbit coupling on its heavy atoms can change the masses markedly.", "Coordinates of k are in the reciprocal axes of the conventional cell.", "The remaining notes are on the crystal's structure and ground state.", "Without spin–orbit coupling, the gap in r²SCAN+rVV10 of a halide of Tl or Pb is typically about 10% too narrow.", "With spin–orbit coupling a gap in r²SCAN+rVV10 is usually too narrow, so it needn't be nearer the real one than the gap without."], "structure": {"cell": {"a": 7.867, "c": 18.864}, "sites": [["Cs", "3a", 0, 0, 0], ["K", "3a", 0, 0, 0.4754], ["Pb", "3a", 0, 0, 0.2534], ["Pb", "3a", 0, 0, 0.7588], ["Cl", "9b", 0.0161, 0.399, 0.5133], ["Cl", "9b", 0.0208, 0.5795, 0.0151]], "relaxed_in": "r²SCAN+rVV10", "starting_structure": "a calculated one from the Alexandria database"}, "values": {"electron_mass_mₑ": 1.1, "electron_masses_by_direction_mₑ": {"in the ab plane": 1.0, "along c": 1.2}, "electron_density_of_states_mass_mₑ": 2.1, "effective_density_of_conduction_states_at_300_K_per_cm3": 7.8e+19, "conduction_bottom_at": "near k = (0.1, −0.05, 0.06)", "distance_to_the_next_conduction_band_eV": 0.01, "hole_mass_mₑ": 0.45, "hole_masses_by_direction_mₑ": {"in the ab plane": 0.43, "along c": 0.48}, "hole_density_of_states_mass_mₑ": 0.43, "effective_density_of_valence_states_at_300_K_per_cm3": 7e+18, "valence_top_at": "Γ", "distance_to_the_next_valence_band_eV": 1.5}, "ground_state": {"method": "r²SCAN+rVV10", "program": "dft", "energy_above_hull_meV_per_atom": 42, "magnetic_order": "none"}, "run_times": {"this_property": ["r²SCAN+rVV10 single point with band energies, 2 runs (10 atoms, 3×3×3 k-mesh): 7 s (bands at 1 k-point) and 20 s (bands at 30 k-points) on 4 vCPUs (Intel Xeon).", "r²SCAN+rVV10 single point with band energies, 5 runs (10 atoms, 3×3×3 k-mesh): from 8 s (bands at 212 k-points) to 29 s (bands at 320 k-points) on 16 vCPUs, summing to 68 s.", "BoltzTraP2, band interpolation and Boltzmann transport (10 atoms, 4 bands, 625 irreducible k-points): 16 s on 4 vCPUs (AMD EPYC).", "Together these used 21 vCPU-minutes."]}}